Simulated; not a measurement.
{"formula": "AgSb3S6", "space_group": "P2_1/m", "property": "plasma frequency and Fermi velocity", "method": {"name": "r²SCAN", "program": "The DFT code and BoltzTraP2 26.3.1", "known_error": "In our tests on 28 metals, its plasma frequencies missed the measured ones by 13% in the median and were mostly too high, most of all in the magnets Fe and FeSn, at 1.7 and 2.6 times the measured."}, "notes": ["BoltzTraP2 interpolated the bands from 935 irreducible k-points. The sums over the Fermi surface are at 300 K, without spin–orbit coupling. The plasma frequency is Drude's, unscreened. All electrons are taken to have one mean free path λ, which isn't calculated. Correlations that make electrons heavier are left out."], "values": {"plasma_frequency_eV": 1.56, "rms_fermi_velocity_1e5_m_per_s": 2.25, "resistivity_times_mean_free_path_1e-16_ohm_m2": 50.4, "lowest_plasma_frequency_eV": 0.9, "highest_plasma_frequency_eV": 2.29, "resistivity_times_mean_free_path_along_best_axis_1e-16_ohm_m2": 23.5, "resistivity_times_mean_free_path_along_worst_axis_1e-16_ohm_m2": 136}, "structure": {"cell": {"a": 9.78, "b": 3.754, "c": 13.164, "beta": 99.4}, "sites": [["Ag", "2e", 0.0238, 0.25, 0.1357], ["Sb", "2e", 0.132, 0.25, 0.6], ["Sb", "2e", 0.421, 0.25, 0.3197], ["Sb", "2e", 0.6683, 0.25, 0.9443], ["S", "2e", 0.1509, 0.25, 0.9833], ["S", "2e", 0.406, 0.25, 0.6026], ["S", "2e", 0.5118, 0.25, 0.1561], ["S", "2e", 0.7713, 0.25, 0.7855], ["S", "2e", 0.8694, 0.25, 0.2683], ["S", "2e", 0.868, 0.25, 0.547]], "relaxed_in": "r²SCAN", "starting_structure": "a calculated one from the Alexandria database"}, "ground_state": {"method": "r²SCAN", "program": "dft", "energy_above_hull_meV_per_atom": 92, "magnetic_order": "none"}, "notes_on_the_results": {"notes": ["The plasma frequency is 2.29 eV along b, 1.13 at 15° from [101] and 0.90 at 2° from [10−1], with a root mean square of 1.56. On their own k-mesh, these sums have 0.44 states per eV and atom at the Fermi level.", "The resistivity times λ is 23.5 × 10⁻¹⁶ Ω m² along b, 105 at 10° from [101] and 136 at 7° from [10−1], with a harmonic mean of 50.4."]}, "run_times": {"this_property": ["r²SCAN single point with band energies, 7 runs (20 atoms, 96 k-points): from 17 s (bands at 46 k-points) to 79 s (bands at 935 k-points) on 16 vCPUs (AMD EPYC), summing to 5.2 min.", "BoltzTraP2, band interpolation and Boltzmann transport, 4 runs (20 atoms, 6 bands): from 4 s (46 irreducible k-points) to 6 s (935 irreducible k-points) on 4 vCPUs (AMD EPYC), summing to 18 s.", "Together these used 84 vCPU-minutes."]}}